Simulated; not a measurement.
{"formula": "MnAl2SeS3", "space_group": "P1", "property": "electric field gradients and quadrupole couplings", "method": {"name": "r²SCAN", "program": "dft", "known_error": "In our tests on 74 crystals, none a known magnet or with a U, 83 quadrupole couplings lay typically 10% from the measured ones, but small ones can be far off, and in four salts with nearly degenerate d orbitals Fe's Mössbauer splittings were mostly 1.6 to 3 times too large."}, "notes": ["The gradients are for atoms at rest. Vzz is the tensor's principal value of largest size. A coupling is the size of eQVzz/h, for the isotope's tabulated quadrupole moment Q (Stone, IAEA, INDC(NDS)-0833, 2021). A site's number counts its element's sites in the structure's order.", "The gradients are those of the magnetic state, whose order, uneven filling of the orbitals or slight distortion can give a site a gradient or an asymmetry that the structure's symmetry forbids. Where it makes a site's atoms differ, the largest is given. An NQR line leaves out the hyperfine field of that order, which would split it.", "The remaining notes are on the crystal's structure and ground state.", "r²SCAN can choose the wrong magnetic order, or give one to a crystal that really has none."], "caution": "The crystal's structure or ground state is in some doubt; see the notes after the results.", "values": {"sites": {"Mn": {"Vzz_1e21_V_per_m2": 2.19, "asymmetry": 0.57, "isotope": "55Mn", "quadrupole_coupling_size_MHz": 17.5, "highest_NQR_line_MHz": 4.96}, "Al1": {"Vzz_1e21_V_per_m2": 0.27, "asymmetry": 0.53, "Vzz_axis": "towards a neighbouring Se", "isotope": "27Al", "quadrupole_coupling_size_MHz": 0.951, "highest_NQR_line_MHz": 0.272}, "Al2": {"Vzz_1e21_V_per_m2": 0.25, "asymmetry": 0.02, "Vzz_axis": "at 57° to its shortest bond (to S)", "isotope": "27Al", "quadrupole_coupling_size_MHz": 0.877, "highest_NQR_line_MHz": 0.263}, "Se": {"Vzz_1e21_V_per_m2": -13.6, "asymmetry": 0.66}, "S1": {"Vzz_1e21_V_per_m2": -6.72, "asymmetry": 0.61, "isotope": "33S", "quadrupole_coupling_size_MHz": 11.3, "highest_NQR_line_MHz": 5.98}, "S2": {"Vzz_1e21_V_per_m2": -7.12, "asymmetry": 0.57, "isotope": "33S", "quadrupole_coupling_size_MHz": 11.9, "highest_NQR_line_MHz": 6.28}, "S3": {"Vzz_1e21_V_per_m2": -6.89, "asymmetry": 0.57, "isotope": "33S", "quadrupole_coupling_size_MHz": 11.6, "highest_NQR_line_MHz": 6.08}}}, "structure": {"cell": {"a": 5.494, "b": 5.559, "c": 6.439, "alpha": 114.6, "beta": 114.72, "gamma": 90.59}, "sites": [["Mn", "1a", 0, 0, 0], ["Al", "1a", 0.2317, 0.7437, 0.4864], ["Al", "1a", 0.4859, 0.5074, 0.9936], ["Se", "1a", 0.5993, 0.1332, 0.7198], ["S", "1a", 0.1279, 0.6185, 0.7367], ["S", "1a", 0.3711, 0.4015, 0.2495], ["S", "1a", 0.8603, 0.8577, 0.2496]], "relaxed_in": "r²SCAN", "starting_structure": "a calculated one from the Open Quantum Materials Database"}, "ground_state": {"method": "r²SCAN", "program": "dft", "energy_above_hull_meV_per_atom": 4, "magnetic_order": "antiferromagnetic"}, "notes_on_the_results": {"notes": ["By Löwdin's projections, Al1's p orbital along the axis of Vzz holds 0.56 electrons, and the two across it 0.54 each on average; Al2's p orbital along the axis of Vzz holds 0.55 electrons, and the two across it 0.53 each on average. These counts move charge from anions to cations, so they compare only between sites with like neighbours, and to about 0.03 electron. In our tests an imbalance of under 0.2 electron followed the gradient poorly.", "The remaining notes are on the crystal's structure and ground state.", "Without a U, the gap in r²SCAN of a compound with moments on an open d shell can be several times too narrow."]}, "run_times": {"this_property": ["r²SCAN single point with electric field gradients (14 atoms, 147 k-points, spin-polarised): 46 s on 16 vCPUs (AMD EPYC).", "r²SCAN single point (14 atoms, 147 k-points, spin-polarised): 74 s on 16 vCPUs (AMD EPYC).", "Together these used 32 vCPU-minutes."]}}